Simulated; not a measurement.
{"formula": "Ru3IrO8", "space_group": "Immm", "property": "dilute substitutional solute", "of": {"solute": "Si"}, "method": {"name": "r²SCAN supercell, relaxed in a fixed cell and corrected for its strain", "program": "dft", "known_error": "In pure non-magnetic metals, plain r²SCAN missed 22 measured heats of solution by 0.13 eV on average and up to 0.5, 32 changes of volume by 0.6 Å³ and up to 3.8, with transition metals' the worst, and 18 bindings with a vacancy by 0.07 eV and up to 0.2, and all three heats at saturation were 0.3 to 0.7 eV too high; no compound was checked; no magnet was checked in this functional."}, "notes": ["No site between the atoms was calculated. Each relaxation kept its starting symmetry, so a lower form with less would have been missed. Zero-point motion and the entropy of vibrations are left out.", "An element's sites are numbered in the order in which the structure lists them.", "The values leave out spin–orbit coupling.", "The remaining notes are on the crystal's structure and ground state.", "Without a U, r²SCAN can turn an insulating oxide or halide with moments into a metal.", "The magnetic orders were compared without spin–orbit coupling, which is strong on Ru, and can change which is lowest.", "r²SCAN can give a metal moments that are too large, or that the real one lacks, and can choose the wrong order."], "structure": {"cell": {"a": 6.259, "b": 6.347, "c": 6.341}, "sites": [["Ru", "2a", 0, 0, 0], ["Ru", "4f", 0.2507, 0.5, 0], ["Ir", "2b", 0, 0.5, 0.5], ["O", "4i", 0, 0, 0.3058], ["O", "4j", 0.5, 0, 0.3061], ["O", "8n", 0.2496, 0.1941, 0]], "relaxed_in": "r²SCAN", "starting_structure": "an ordered model of a disordered alloy, made by putting other elements into a structure from the Materials Project or the Crystallography Open Database and relaxing it with the learned potential PET-OMat"}, "values": {"replaces": "Ir", "heat_of_solution_from_its_element_eV": -5.51, "chemical_potential_of_the_replaced_atom_for_that_heat_from_its_element_eV": -0.73, "heat_of_solution_at_saturation_eV": 1.35, "change_of_volume_Å3_per_solute_atom": -8.0}, "ground_state": {"method": "r²SCAN", "program": "dft", "energy_above_hull_meV_per_atom": 0, "magnetic_order": "ferrimagnetic"}, "notes_on_the_results": {"notes": ["One atom of Si took the place of one of Ir or Ru or O in a ferrimagnetic supercell of 96 atoms that repeats every 10.9 Å, and the atoms were relaxed in the fixed cell. Each of six unlike sites was calculated.", "Its heat of solution on Ir is −5.51 eV, counted from Si (space group Fd-3m), so dissolving it gives off heat. That is for the growth of the host that favours the solute most, with a chemical potential, counted from the element at 0 K, of −0.73 eV for Ir, in equilibrium with O₂ gas at 1000 K and 1 bar and solid RuO₂ from the Materials Project. It would be −5.45 eV on Ru2, −5.38 eV on Ru1, 3.55 eV on O2, 3.89 eV on O3 and 4.06 eV on O1, in the growth that favours each. So those differences aren't site preferences. In a growth in which the host is poorest in Ir, the Si prefers the site of Ir to that of Ru2 by 0.06 eV. In a growth in which the host is poorest in Ru, the Si prefers the site of Ir to that of Ru2 by 0.06 eV. In a growth in which the host is poorest in O, the Si prefers the site of Ir to that of Ru2 by 0.06 eV. At saturation the heat on Ir is 1.35 eV, with chemical potentials, counted from the elements at 0 K, of −6.14 eV for Si and 0.00 eV for Ir, in equilibrium with solid RuO₂ from the Materials Project and solid SiO₂ from the Materials Project. The higher that is, the less dissolves.", "Relaxing moves the nearest atoms: 6 O by 0.15 Å inwards on average. By the cell's stress and the host's bulk modulus, each atom of Si would shrink the crystal by 8.0 Å³, or 76% of a mean atom's volume. For the fixed cell's strain, 0.04 eV has been taken off its energy there. For so large a misfit, larger cells changed the heats by up to 0.2 eV in our tests. The Si has next to no moment. It changes the crystal's net moment by +2.02 μB."]}, "run_times": {"this_property": ["Choice of a supercell: 4 s on 16 vCPUs (AMD EPYC).", "r²SCAN single point (12 atoms, 1,536 k-points, spin-polarised): 89 s on 4 vCPUs (Intel Xeon 6975P-C).", "r²SCAN single point, 4 runs (spin-polarised): from 26 s (12 atoms, 1,536 k-points) to 7.0 min (96 atoms, 192 k-points) on 16 vCPUs (AMD EPYC), summing to 14 min.", "r²SCAN single point, 4 runs (96 atoms, 192 k-points, spin-polarised): 6.0 to 7.6 min each on 32 vCPUs (AMD EPYC), summing to 27 min.", "r²SCAN relaxation in a fixed cell, 12 runs (96 atoms, 3×3×3 k-mesh, spin-polarised): from 1.8 min (4 steps) to 13 min (17 steps) on 16 vCPUs (AMD EPYC), summing to 51 min.", "Together these used 32 vCPU-hours.", "Its runs, timed or not, include those on the perfect crystal, but not any shared ones behind its elements' energies and its competing phases."]}}